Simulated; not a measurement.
{"formula": "Zn4SeS3", "space_group": "R3m", "property": "point defect", "of": {"defect": "Li on Zn's site", "site": ["Zn", "3a", 0, 0, 0.748]}, "method": {"name": "HSE06 supercell at one k-point, with the atoms held where r²SCAN left them after a search in PBEsol, and corrected for its size", "program": "VASP 6.6.1, with our DFT code for the band gap and the permittivities, and pydefect 0.10.1 for the correction", "known_error": "Only two deep acceptors' levels were checked, which were 0.06 and 0.13 eV deeper than measured."}, "notes": ["Only the nearest neighbours are listed, so longer bonds may be left out.", "The remaining notes are on the crystal's structure and ground state.", "The gap in r²SCAN is typically 20 to 30% too narrow, by our tests."], "caution": "Some of these results are doubtful; see the notes after them.", "structure": {"cell": {"a": 3.859, "c": 37.837}, "sites": [["Zn", "3a", 0, 0, 0], ["Zn", "3a", 0, 0, 0.2445], ["Zn", "3a", 0, 0, 0.4963], ["Zn", "3a", 0, 0, 0.748], ["Se", "3a", 0, 0, 0.3092], ["S", "3a", 0, 0, 0.0615], ["S", "3a", 0, 0, 0.558], ["S", "3a", 0, 0, 0.8097]], "relaxed_in": "r²SCAN", "starting_structure": "a calculated one from the Alexandria database"}, "values": {"host_band_gap_eV": 2.72, "stable_charges": [0, -1], "transition_levels": [{"charges": "0/-1", "above_valence_band_eV": 0.13, "below_conduction_band_eV": 2.59, "kind": "shallow acceptor"}]}, "ground_state": {"method": "r²SCAN", "program": "our DFT code", "energy_above_hull_meV_per_atom": 10, "magnetic_order": "none"}, "notes_on_the_results": {"notes": ["Charges from +1 to −1 were calculated, in a supercell of 56 atoms whose images lie 10.2 Å apart. There, at one mean-value k-point, away from Γ, VASP relaxed ten defect structures with PBEsol, and then, with r²SCAN, the best at each charge that the defect held. A relaxation stops, often at its first step in the second functional, once it is predicted to gain under 4 meV more in the first or 8 meV in the second, and that gain is counted. One that runs out of steps may have up to 50 meV left. The size correction (after Kumagai and Oba) uses a static permittivity of 8.8. Of three sites it is on the one that is lowest at a charge of −1, by 0.01 and 0.22 eV in PBEsol. Its other charges were started only there, and on another site its levels may differ. Of the four sites that Zn has, only three were calculated.", "VASP then ran HSE06 on two of the defect's structures and on the perfect cell, with the atoms held. Those are the states that were stable in r²SCAN or might become so, and the hybrid hasn't tested any other charge. The valence-band top is the perfect cell's highest level, moved by r²SCAN's step from its k-point to the true top, and the gap of 2.7 eV is HSE06's by our DFT code.", "As the Fermi level rises through the gap, the defect's charge goes from 0 to −1. (0/−1) is shallow: no deeper state of its hole was found, and a hydrogen-like model with a calculated band mass of 0.75 free-electron masses binds it by roughly 0.13 eV. No positive state was found to be stable in the gap.", "Counting from the valence-band top, the study from r²SCAN's energies, in the same gap, has (0/−1) shallow, about 0.13 eV from the valence-band top by a hydrogen-like model.", "At a charge of −1, it has 4 S at 2.39 Å, where Zn had 4 S at 2.35 Å.", "In HSE06 some of the charge is in a band at a charge of 0, so that state is left out.", "These further numbers aren't settled. A state at a charge of 0 isn't counted, since some of the charge is in a band. If it is counted, then by HSE06's own states, at 0 and −1, (0/−1) lies 0.17 eV above the valence-band top. The energy of so spread a hole depends on the cell. At its one k-point, the perfect crystal's highest filled level lies 0.18 eV below the valence-band top, and the hole gains up to 0.11 eV by exchange with itself.", "A shallow level's depth isn't the hybrid's own, since the model takes its mass and permittivity from the study in r²SCAN. HSE06 often makes so wide a gap too narrow, by a few tenths of an eV or, in the widest, by over 2 eV, so levels may lie further from one edge or both than is given, and one just inside the true gap may be missed."]}, "run_times": {"this_property": ["Our DFT code, r²SCAN single point (8 atoms, 100 k-points): 6 s on 4 vCPUs (AMD EPYC).", "Our DFT code, HSE06 single point (8 atoms, 100 k-points): 10 min on 16 vCPUs (AMD EPYC).", "Our DFT code, r²SCAN single point with band energies (8 atoms, 128 k-points, bands at 4 k-points): 7 s on 4 vCPUs (Intel Xeon 6975P-C).", "Our DFT code, r²SCAN DFPT Γ-point phonons, permittivity and Born charges with their ground state (8 atoms, 98 k-points, 392-point k-mesh for the density and further k-points of its own for the field's response): 34 s on 16 vCPUs (AMD EPYC).", "pydefect, finite-size charge corrections, 11 runs: 2 to 3 s each on 4 vCPUs, summing to 30 s.", "Its runs, timed or not, include those on the perfect crystal, and the semilocal search for the defect's structures."]}}